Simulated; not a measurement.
{"formula": "CsTa2S4", "space_group": "Pnnm", "property": "orbital make-up of the electronic states", "method": {"name": "r²SCAN+rVV10, with Löwdin's projections of the states", "program": "our DFT code", "known_error": "In our tests on 61 crystals, our DFT code and VASP agreed within 0.05 eV on a centre and 1 point on a share nine times in ten, but another choice of orbitals often changes a share by 10 to 60% of itself, and typically moves a centre by 0.1 eV, or by 0.3 for an early metal's d and 0.7 for a metal's p."}, "notes": ["Our DFT code projects the states on free atoms' orbitals, made orthogonal by Löwdin's method, and our own script averages over energy, so counts and shares are approximate.", "A shell's centre is the mean energy of the middle 80% of its filled states, over all its element's atoms, and its marks are the means around their 10% and 90% points. Its count includes its share of the bonds, so a formally empty shell has one too.", "Energies are from the Fermi level, and states are counted down to −17 eV. A shell may have gaps between its marks, so its centre is a mean and needn't be a level. Weight in a distant band can pull a mark far out, and the centre too.", "Densities of states are of both spins, and are converged to about 5%, except beside narrow peaks and in dips. Those at the Fermi level are averaged over about 0.1 eV, so beside a steep edge they take in its tail.", "The empty d shell of Cs isn't projected on, though those of Ca, Sr and Ba are. So the other atoms' figures take in part of that weight, and can read up to about a fifth higher than they would beside one of those three.", "The rest of the states lies in shells that aren't named, such as most elements' outer s, or in no orbital, as between the atoms. Most metals' empty p shells aren't projected on, so their neighbours' counts and shares take in part of that weight.", "These states are calculated without spin–orbit coupling, which would split Cs 5p and Ta 5d."], "structure": {"cell": {"a": 5.758, "b": 17.299, "c": 3.42}, "sites": [["Cs", "2a", 0, 0, 0], ["Ta", "4g", 0.0151, 0.2501, 0], ["S", "4g", 0.3493, 0.3382, 0], ["S", "4g", 0.3514, 0.1608, 0]], "relaxed_in": "r²SCAN+rVV10", "starting_structure": "a calculated one, made by putting other elements into a structure from the Materials Project or the Crystallography Open Database and relaxing it with the learned potential PET-OMat"}, "values": {"filled_shells": {"Cs 5p": {"electrons_per_atom": 6.0, "centre_eV": -9.61, "lower_mark_eV": -10.7, "upper_mark_eV": -8.6}, "Ta 5d": {"electrons_per_atom": 3.9, "centre_eV": null, "lower_mark_eV": null, "upper_mark_eV": -0.3}, "S 3p": {"electrons_per_atom": 4.6, "centre_eV": -3.71, "lower_mark_eV": -5.8, "upper_mark_eV": -2.1}}, "states_at_the_fermi_level_per_eV_per_atom": 0.33, "mean_states_per_eV_per_atom_in_ranges_from_the_fermi_level": {"−1.5 to 0 eV": 0.29, "−0.3 to 0 eV": 0.45, "0 to 0.3 eV": 0.28, "0 to 1.5 eV": 0.096}, "shares_at_the_fermi_level_percent": {"Ta 5d": 78, "S 3p": 16, "the rest": 6}, "states_at_the_fermi_level_per_eV_per_atom_of_its_element": {"Ta 5d": 0.9, "S 3p": 0.093}}, "ground_state": {"method": "r²SCAN+rVV10", "program": "our DFT code", "energy_above_hull_meV_per_atom": 0, "magnetic_order": "none"}, "notes_on_the_results": {"notes": ["Part of Ta 5d lies far down, among the s bands, which pull its lower mark down to −9.6 eV, and can pull its centre too, which comes out at −3.22 eV, so neither is given as a value.", "Within 1.5 eV of the Fermi level the density of states, per eV and atom and averaged over about 0.1 eV, is highest (0.83) at −0.40 eV. It stays above half of that from −0.68 to −0.12 eV. Within 1.5 eV of the Fermi level it is lowest (0.000) at +1.45 eV."]}, "run_times": {"this_property": ["Our DFT code, r²SCAN+rVV10 single point with density of states (14 atoms, 180 k-points, 912-point k-mesh for the density of states): 2.2 min on 16 vCPUs (Intel Xeon)."]}}